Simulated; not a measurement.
{"formula": "Gd2Ti2O5Te2", "space_group": "I4/mmm", "property": "orbital make-up of the electronic states", "method": {"name": "r²SCAN+rVV10, with Löwdin's projections of the states", "program": "our DFT code", "known_error": "In our tests on 61 crystals, our DFT code and VASP agreed within 0.05 eV on a centre and 1 point on a share nine times in ten, but another choice of orbitals often changes a share by 10 to 60% of itself, and typically moves a centre by 0.1 eV, or by 0.3 for an early metal's d and 0.7 for a metal's p."}, "notes": ["Our DFT code projects the states on free atoms' orbitals, made orthogonal by Löwdin's method, and our own script averages over energy, so counts and shares are approximate.", "A shell's centre is the mean energy of the middle 80% of its filled states, over all its element's atoms, and its marks are the means around their 10% and 90% points. Its count includes its share of the bonds, so a formally empty shell has one too.", "What a shell has below the lowest energy that is counted, as in the 2s bands of N, O and F, is left out, so its count can be short.", "r²SCAN puts Gd's filled 4f states about 3 eV too high, and its empty ones too low.", "Energies are from the Fermi level, and states are counted down to −12 eV, or −17 for Te 5s. A shell may have gaps between its marks, so its centre is a mean and needn't be a level. Weight in a distant band can pull a mark far out, and the centre too.", "Densities of states are of both spins, and are converged to about 5%, except beside narrow peaks and in dips. Those at the Fermi level are averaged over about 0.1 eV, so beside a steep edge they take in its tail.", "The rest of the states lies in shells that aren't named, such as most elements' outer s, or in no orbital, as between the atoms. Most metals' empty p shells aren't projected on, so their neighbours' counts and shares take in part of that weight.", "The d shell of Gd is wide enough to take in part of the neighbours' states, so its weight in the filled states and at the Fermi level can be too high.", "These states are calculated without spin–orbit coupling, which would split Gd 4f and Te 5p.", "The remaining notes are on the crystal's structure and ground state.", "Without a U, r²SCAN+rVV10 can turn an insulating oxide or halide with moments into a metal."], "caution": "The crystal's structure or ground state is in some doubt; see the notes after the results.", "values": {"filled_shells": {"Gd 5d": {"electrons_per_atom": 1.7, "centre_eV": -3.86, "lower_mark_eV": -8.9, "upper_mark_eV": -0.7}, "Gd 4f": {"electrons_per_atom": 7.1, "centre_eV": -4.78, "lower_mark_eV": -5.1, "upper_mark_eV": -4.4}, "Ti 3d": {"electrons_per_atom": 2.0, "centre_eV": -5.91, "lower_mark_eV": -6.7, "upper_mark_eV": -3.2}, "O 2p": {"electrons_per_atom": 4.9, "centre_eV": -5.27, "lower_mark_eV": -6.7, "upper_mark_eV": -3.6}, "Te 5s": {"electrons_per_atom": 1.7, "centre_eV": -10.38, "lower_mark_eV": -10.9, "upper_mark_eV": -7.9}, "Te 5p": {"electrons_per_atom": 4.4, "centre_eV": -1.8, "lower_mark_eV": -3.5, "upper_mark_eV": -0.6}}, "states_at_the_fermi_level_per_eV_per_atom": 0.16, "mean_states_per_eV_per_atom_in_ranges_from_the_fermi_level": {"−1.5 to 0 eV": 0.36, "−0.3 to 0 eV": 0.13, "0 to 0.3 eV": 0.12, "0 to 1.5 eV": 0.5}, "shares_at_the_fermi_level_percent": {"Te 5p": 42, "Ti 3d": 42, "Gd 5d": 10, "O 2p": 3, "Gd 4f": 2, "the rest": 2}, "states_at_the_fermi_level_per_eV_per_atom_of_its_element": {"Gd 5d": 0.086, "Gd 4f": 0.016, "Ti 3d": 0.37, "O 2p": 0.011, "Te 5s": 0.001, "Te 5p": 0.37}}, "structure": {"cell": {"a": 3.854, "c": 26.71}, "sites": [["Gd", "4e", 0, 0, 0.362], ["Ti", "4e", 0, 0, 0.0672], ["O", "2a", 0, 0, 0], ["O", "8g", 0, 0.5, 0.0832], ["Te", "4e", 0, 0, 0.1938]], "relaxed_in": "r²SCAN+rVV10", "starting_structure": "a calculated one, made by putting other elements into a structure from the Materials Project or the Crystallography Open Database and relaxing it with the learned potential PET-OMat"}, "ground_state": {"method": "r²SCAN+rVV10", "program": "our DFT code", "energy_above_hull_meV_per_atom": 49, "magnetic_order": "antiferromagnetic", "kind_of_order_is_decided_in_this_method": false}, "notes_on_the_results": {"notes": ["Within 1.5 eV of the Fermi level the density of states, per eV and atom and averaged over about 0.1 eV, is highest (0.94) at +0.80 eV. It stays above half of that from +0.48 to +0.97 eV. Within 1.5 eV of the Fermi level it is lowest (0.11) at +0.20 eV.", "The remaining notes are on the crystal's structure and ground state.", "The magnetic order is undecided, since the lowest states are too close to rank with confidence.", "r²SCAN+rVV10 can choose the wrong magnetic order in a metal."]}, "run_times": {"this_property": ["Our DFT code, r²SCAN+rVV10 single point with density of states (22 atoms, 405 k-points, 2,601-point k-mesh for the density of states, spin-polarised): 11 min on 16 vCPUs (Intel Xeon)."]}}